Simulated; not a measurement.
{"formula": "SrPd(PO4)2", "space_group": "C2/c", "property": "band gap under pressure", "method": {"name": "r²SCAN, from cells of slightly less and more volume with the shape and atoms relaxed, at 0 K", "program": "dft", "known_error": "In our tests of r²SCAN on nine mostly stiff crystals without moments, the gap's dE/d ln V was on average 1.0 eV from the measured one and its dE/dP 7 meV per GPa, though a soft crystal's error per GPa can be many times that."}, "notes": ["The remaining notes are on the crystal's structure and ground state.", "In our tests on compounds of Rh, Ir, Pd, Pt or Au with oxygen or a halogen, the gap in r²SCAN was typically 30 to 50% narrower than HSE06's, which may itself be too wide."], "caution": "Some of these results are doubtful; see the notes after them.", "values": {"gap_slope_with_pressure_meV_per_GPa": 11.3, "gap_slope_with_log_volume_eV": -0.81, "least_direct_gap_slope_with_log_volume_eV": -1.26, "hydrostatic_bulk_modulus_GPa": 72.0}, "structure": {"cell": {"a": 16.363, "b": 5.175, "c": 7.976, "beta": 115.53}, "sites": [["Sr", "4e", 0, 0.685, 0.25], ["Pd", "4c", 0.25, 0.25, 0], ["P", "8f", 0.1473, 0.2401, 0.2645], ["O", "8f", 0.0548, 0.2784, 0.1062], ["O", "8f", 0.1429, 0.022, 0.8601], ["O", "8f", 0.1603, 0.4607, 0.4089], ["O", "8f", 0.2305, 0.2344, 0.2252]], "relaxed_in": "r²SCAN", "starting_structure": "a guess, made by putting other elements into another crystal's structure, and relaxing or resizing it with learned potentials"}, "ground_state": {"method": "r²SCAN", "program": "dft", "energy_above_hull_meV_per_atom": 4, "band_gap_eV": 1.3, "magnetic_order": "none"}, "notes_on_the_results": {"notes": ["With 2% less and more volume (steps of 0.02 in ln V), and the shape and atoms relaxed, the pressure changes by +1.48 and −1.40 GPa, which is a bulk modulus of 72.0 GPa. Each 1% of volume changes a by 0.59%, b by 0.06% and c by 0.52%, and the angles too.", "The r²SCAN gap changes by +18 meV when squeezed and by −14 meV when stretched, so dE/d ln V is −0.81 eV and dE/dP is 11.3 meV per GPa.", "The least direct gap changes by +25 meV when squeezed and by −25 meV when stretched, so its dE/d ln V is −1.26 eV and its dE/dP is 17.4 meV per GPa.", "A slope of under 1 eV in the volume is within the method's error, so even its sign is unsure."]}, "run_times": {"this_property": ["r²SCAN relaxation in a fixed cell, 7 runs (24 atoms, 135 k-points): from 17 s (3 steps) to 30 s (6 steps) on 16 vCPUs (AMD EPYC), summing to 2.5 min.", "r²SCAN single point with band energies, 3 runs (24 atoms, 36 k-points, bands at 51 k-points): 9 to 11 s each on 16 vCPUs (AMD EPYC), summing to 30 s.", "Together these used 49 vCPU-minutes."]}}